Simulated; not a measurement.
{"formula": "Na2LaHoTe4", "space_group": "P2/m", "property": "band gap", "method": {"name": "HSE06, without phonons or spin–orbit coupling, but for the values that name the coupling", "program": "our DFT code", "known_error": "In our tests on six semiconductors with 4f electrons in the core, HSE06's gap was narrower than the measured one, mostly an edge of absorption, by 0.35 eV on average and by up to 0.6."}, "notes": ["Real 4f levels can lie within the gap, and absorb light below it.", "Coordinates of k are in the reciprocal axes of the conventional cell.", "The remaining notes are on the crystal's structure and ground state.", "Ho is calculated as trivalent, with its 4f electrons held in the core, so their moment and levels are left out. Its PAW file is pslibrary's, regenerated with an added f projector that was set by agreement with VASP.", "The ground state's values with spin–orbit coupling are our DFT code's without it, plus the changes that VASP finds in r²SCAN, since our DFT code can't add it with our PAW files that hold 4f electrons in the core."], "caution": "The crystal's structure or ground state is in some doubt; see the notes after the results.", "values": {"band_gap_eV": 1.89, "gap_type": "direct", "valence_top_at": "Γ", "conduction_bottom_at": "Γ", "least_direct_gap_eV": 1.89, "band_gap_with_spin_orbit_eV": 1.62, "least_direct_gap_with_spin_orbit_eV": 1.62}, "structure": {"cell": {"a": 7.79, "b": 4.489, "c": 7.856, "beta": 109.24}, "sites": [["Na", "1a", 0, 0, 0], ["Na", "1e", 0.5, 0.5, 0], ["La", "1f", 0, 0.5, 0.5], ["Ho", "1g", 0.5, 0, 0.5], ["Te", "2m", 0.2595, 0, 0.743], ["Te", "2n", 0.2655, 0.5, 0.2634]], "relaxed_in": "r²SCAN+rVV10", "starting_structure": "a calculated one from the Alexandria database"}, "ground_state": {"method": "r²SCAN+rVV10", "program": "our DFT code", "energy_above_hull_meV_per_atom": 9, "band_gap_eV": 1.6, "band_gap_with_spin_orbit_eV": 1.34, "magnetic_order_without_4f_moments": "none"}, "notes_on_the_results": {"notes": ["The conduction bands are as low at the zone-boundary point k = (0.5, 0.5, −0.5), to within 0.01 eV.", "The gap with spin–orbit coupling is HSE06's, less the 0.27 eV that the coupling takes from the gap in VASP's r²SCAN on this structure. That is only an estimate, and may be too wide, since VASP's band edges weren't searched for. The least direct gap with it is estimated in the same way. The coupling can't be added in our DFT code, since our PAW files with 4f electrons in the core are only scalar-relativistic.", "The remaining notes are on the crystal's structure and ground state.", "The ground state's band edges weren't searched for again with spin–orbit coupling, so its gap with that may be too wide."]}, "run_times": {"this_property": ["Our DFT code, HSE06 single point with band energies (8 atoms, 45 k-points, bands at 7 k-points): 3.2 min on 16 vCPUs (Intel Xeon)."]}}